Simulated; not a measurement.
{"reaction": "IrCp(CO)(OH2) → IrCp(CO) + H2O", "what": "Loss of OH2 from aqua(carbonyl)(cyclopentadienyl)iridium as a neutral molecule, in the gas", "ligands": {"Cp": "cyclopentadienyl", "CO": "carbonyl", "OH2": "aqua"}, "about": "Each species is calculated as one uncharged molecule in vacuum, in its lowest form found, whatever its form in a real solid, liquid or vapour. Molecules are chosen to fill series, and some have never been made.", "series": ["Loss of OH2 from MCp(CO)(OH2) as a neutral molecule, in the gas", "Loss of L from IrCp(CO)L as a neutral molecule, in the gas"], "method": {"program": "The DFT code, in Gaussian basis sets, with all electrons and scalar relativity (X2C).", "structures": "Shapes, conformers and spins were searched with the learned potential OrbMol-v2. The lowest few of each spin were then relaxed in PBE0-D3(BJ), which also gave the harmonic vibrations. That used x2c-TZVPPall on C and H, and the energies' basis on other atoms.", "energies": "Single points on those structures, each with a search for lower electronic states, in x2c-TZVPPall (quadruple zeta from K on) with added diffuse functions, and with no counterpoise correction. Open shells are unrestricted, and so is a singlet where that lowers it. Each species has the spin that is lowest in ωB97M-V, which is the main method. ωB97M(2) is a double hybrid. Its second-order term can fail badly for a partly filled d shell, above all in the first row.", "CCSD(T)": "On restricted Hartree–Fock orbitals, in x2c-TZVPPall, plus MP2's change on going to x2c-QZVPPall with added diffuse functions. Hf to Hg instead have cc-pwCVTZ-PP and cc-pwCVQZ-PP, with core potentials. The valence is correlated, with any shells just under it, and the rest is frozen. It isn't extrapolated to a complete basis.", "thermal_terms": "An ideal gas at 1 bar, of rigid rotors with PBE0-D3(BJ)'s unscaled harmonic vibrations. The entropy of modes under about 100 cm⁻¹ is damped by Grimme's formula. Only one conformer counts, so entropies and free energies of floppy molecules are rough. All the methods share these terms, and the spin–orbit shift.", "charges_and_bond_orders": "Intrinsic charges and spin populations come from the DFT code's own form of intrinsic atomic orbitals, and bond orders are Wiberg–Mayer indices in similar orbitals.", "spin_orbit_coupling": "Its shift is that of self-consistent two-component PBE0, in a triple-zeta basis with spin–orbit core potentials on heavy atoms. A light degenerate radical has its first-order lowering instead, and a free F, Cl or Br atom has its hydride's shift plus that lowering (an atom's from the DFT code's built-in PBE atom)."}, "check_against_measurements": "This reaction counts as unchecked, as the check had too few cases like it. On 25 measured binding enthalpies of neutral ligands (mostly CO on transition metals, and amines and ethers on group 13), ωB97M-V is off by a mean of 13 kJ/mol (12%), and misses the marks that were set beforehand.", "check_of_the_search": "Of 139 random reactions that were searched again, with 2.5 times the effort and other random starts, 0 of 263 species and 2 of 32 saddles came out over 4 kJ/mol lower. The largest fall in a barrier was 41 kJ/mol (13%). The reaction enthalpies moved by a mean of 0.1 kJ/mol (0.04%). That leaves out 1 whose repeat hadn't ended.", "doubts": ["Some of these results are doubtful; see the notes after them."], "products_less_reactants": {"enthalpy_at_298_K_kJ_per_mol": {"ωB97M-V": 79.9, "PBE0-D3(BJ)": 75.4, "r²SCAN-D4": 71.6, "ωB97M(2)": 94.8, "CCSD(T)": 85.8}, "agreement": "The 5 values agree on its sign. They span 23 kJ/mol, or 29% of ωB97M-V's.", "its_parts_kJ_per_mol": {"ωB97M-V electronic energy": 94.6, "spin–orbit shift": -6.6, "PBE0-D3(BJ) zero-point energy": -11.5, "heating to 298 K": 3.4}, "PBE0-D3(BJ)_entropy_at_298_K_J_per_mol_K": 153, "ωB97M-V_Gibbs_energy_at_1_bar_kJ_per_mol": {"298 K": 34, "500 K": 3, "700 K": -27}, "D3(BJ)_dispersion's_part_of_PBE0's_value_kJ_per_mol": 7.3}, "the_broken_bond_in_PBE0-D3(BJ)": {"ligand": "OH2", "distances_Å": {"Ir–O": 2.183}, "bond_order": 0.29, "relaxed_force_constant_N_per_m": 115, "ligand's_intrinsic_charge_e": 0.17, "ligand's_Bader_charge_e": 0.11, "electronic_energy_to_part_the_unrelaxed_fragments_kJ_per_mol": 109, "their_relaxation_afterwards_kJ_per_mol": {"the rest": -19, "the ligand": 0}}, "ceilings_on_the_rate": {"method": "A rough ceiling, as no path was searched: the equilibrium constant, times the rate at which the two products would rejoin if every collision of hard spheres 5 Å across did so, and at most kT/h. A barrier to rejoining, a change of spin or the need to line up makes the real rate lower, perhaps by powers of ten. It's the forward rate alone, in the high-pressure limit, so a small molecule at a reactor's pressure can be far slower, and a surface far faster. The rates aren't checked against measurements, and an error of 10 kJ/mol changes one 8-fold at 300 °C. The methods share their entropies, whose error can be tenfold too, and isn't in the spread.", "200 °C": {"log10_of_the_rate_per_s": {"ωB97M-V": 9.2, "PBE0-D3(BJ)": 9.7, "r²SCAN-D4": 10.1, "ωB97M(2)": 7.5, "CCSD(T)": 8.5}, "spread_across_methods_in_powers_of_ten": 2.6, "in_ωB97M-V": {"set_by": "the products' parting", "ΔH_kJ_per_mol": 78, "log10_of_the_prefactor_of_exp(−ΔH/RT)_per_s": 17.8}}, "300 °C": {"log10_of_the_rate_per_s": {"ωB97M-V": 10.6, "PBE0-D3(BJ)": 11.0, "r²SCAN-D4": 11.4, "ωB97M(2)": 9.3, "CCSD(T)": 10.1}, "spread_across_methods_in_powers_of_ten": 2.1, "in_ωB97M-V": {"set_by": "the products' parting", "ΔH_kJ_per_mol": 77, "log10_of_the_prefactor_of_exp(−ΔH/RT)_per_s": 17.7}}, "400 °C": {"log10_of_the_rate_per_s": {"ωB97M-V": 11.7, "PBE0-D3(BJ)": 12.0, "r²SCAN-D4": 12.3, "ωB97M(2)": 10.5, "CCSD(T)": 11.2}, "spread_across_methods_in_powers_of_ten": 1.8, "in_ωB97M-V": {"set_by": "the products' parting", "ΔH_kJ_per_mol": 76, "log10_of_the_prefactor_of_exp(−ΔH/RT)_per_s": 17.6}}}, "species": [{"species": "IrCp(CO)(OH2)", "name": "aqua(carbonyl)(cyclopentadienyl)iridium", "formula": "C6H7IrO2", "spin": "singlet", "spins_tried": ["singlet", "triplet"], "starts_relaxed": {"by the learned potential": 37, "by DFT, until clearly higher": 2}, "in_PBE0-D3(BJ)": {"bonds_to_the_centre": [{"ligand": "Cp", "count": 1, "binds": "by 5 of its 5 possible donor atoms", "distances_Å": {"Ir–C": [2.15, 2.15, 2.289, 2.302, 2.302]}, "sum_of_those_bonds'_orders": 1.42, "ligand's_intrinsic_charge_e": -0.44}, {"ligand": "CO", "count": 1, "distances_Å": {"Ir–C": 1.809}, "bond_order": 1.36, "relaxed_force_constant_N_per_m": 484, "ligand's_intrinsic_charge_e": -0.28}, {"ligand": "OH2", "count": 1, "distances_Å": {"Ir–O": 2.183}, "bond_order": 0.29, "relaxed_force_constant_N_per_m": 115, "ligand's_intrinsic_charge_e": 0.17}], "angles_degrees": {"C–Ir–Cp": [140], "C–Ir–O": [90], "Cp–Ir–O": [130]}, "centre's_charge_e": {"intrinsic": 0.54, "Bader": 0.47}, "dipole_moment_D": 3.22, "highest_filled_level_eV": -4.81, "orbital_gap_eV": 3.5, "zero_point_energy_kJ_per_mol": 310.1, "entropy_at_298_K_J_per_mol_K": 412, "strongest_harmonic_infrared_bands_[cm⁻¹,km/mol]": [[553, 223], [1616, 76], [2023, 1104], [3831, 80], [3924, 133]], "atoms_Å": "Ir 0.000 0.000 0.000; C 0.205 -0.680 2.176; C 1.116 -1.448 1.399; C 1.955 -0.517 0.729; C 1.603 0.815 1.178; C 0.548 0.699 2.124; H -0.616 -1.090 2.746; H 1.137 -2.521 1.307; H 2.768 -0.757 0.062; H 2.111 1.723 0.898; H 0.074 1.500 2.664; C 0.118 0.605 -1.700; O 0.170 0.987 -2.795; O -2.113 -0.455 -0.307; H -2.530 0.365 -0.582; H -2.153 -1.053 -1.059"}}, {"species": "IrCp(CO)", "name": "carbonyl(cyclopentadienyl)iridium", "formula": "C6H5IrO", "spin": "triplet", "⟨S²⟩_in_ωB97M-V": 2.006, "spins_tried": ["singlet", "triplet"], "electronic_energies_of_other_low_spins_over_this_one_kJ_per_mol": {"broken-symmetry singlet (a mixture of spins, with ⟨S²⟩ = 0.63 in ωB97M-V)": {"ωB97M-V": 8.4, "PBE0-D3(BJ)": 7.5, "r²SCAN-D4": 9.2, "ωB97M(2)": 5.5}}, "starts_relaxed": {"by the learned potential": 82, "by DFT, until clearly higher": 2}, "in_PBE0-D3(BJ)": {"bonds_to_the_centre": [{"ligand": "Cp", "count": 1, "binds": "by 5 of its 5 possible donor atoms", "distances_Å": {"Ir–C": [2.229, 2.241, 2.242, 2.26, 2.26]}, "sum_of_those_bonds'_orders": 1.54, "ligand's_intrinsic_charge_e": -0.31}, {"ligand": "CO", "count": 1, "distances_Å": {"Ir–C": 1.846}, "bond_order": 1.23, "relaxed_force_constant_N_per_m": 412, "ligand's_intrinsic_charge_e": -0.17}], "angles_degrees": {"C–Ir–Cp": [141]}, "centre's_charge_e": {"intrinsic": 0.48, "Bader": 0.36}, "centre's_intrinsic_spin_population": 1.3, "dipole_moment_D": 3.27, "highest_filled_level_eV": -5.59, "orbital_gap_eV": 2.76, "zero_point_energy_kJ_per_mol": 241.9, "entropy_at_298_K_J_per_mol_K": 377, "strongest_harmonic_infrared_bands_[cm⁻¹,km/mol]": [[531, 17], [543, 12], [825, 65], [1023, 26], [2082, 1202]], "atoms_Å": "Ir 0.000 0.000 0.000; C 2.228 -0.115 0.357; C 1.585 -1.145 1.095; C 0.714 -0.533 2.043; C 0.826 0.880 1.889; C 1.759 1.138 0.847; H 2.937 -0.258 -0.443; H 1.730 -2.204 0.956; H 0.101 -1.047 2.766; H 0.293 1.625 2.457; H 2.049 2.111 0.486; C -0.408 0.523 -1.723; O -0.599 0.874 -2.799"}}, {"species": "H2O", "name": "water", "formula": "H2O", "smiles": "O", "spin": "singlet"}], "notes_on_the_results": {"doubts": ["In ωB97M-V the broken-symmetry singlet (a mixture of spins, with ⟨S²⟩ = 0.63 in ωB97M-V) of IrCp(CO) is only 8 kJ/mol higher, which is too little to be sure of its spin."]}, "run_times": ["search over shapes, conformers and spins, with the learned potential OrbMol-v2, 3 runs (3 to 16 atoms): 13 to 153 s each on 4 vCPUs (AMD EPYC).", "PBE0-D3(BJ) relaxations and vibrations, in the DFT code, 2 runs (13 to 16 atoms): 584 to 842 s each on 8 vCPUs (AMD EPYC, Intel Xeon).", "single points in four functionals, with PBE0's charges and bond orders, in the DFT code, 3 runs (13 to 16 atoms): 211 to 365 s each on 8 vCPUs (AMD EPYC).", "PBE0-D3(BJ) relaxations and vibrations, in the DFT code (3 atoms): 7 s on 4 vCPUs (AMD EPYC).", "single points in four functionals, with PBE0's charges and bond orders, in the DFT code (3 atoms): 13 s on 4 vCPUs (AMD EPYC).", "PBE0 single points without and with spin–orbit coupling, in the DFT code (16 atoms): 12 s on 8 vCPUs (AMD EPYC).", "CCSD(T) in a triple-zeta basis, and MP2 in a quadruple-zeta one, in the DFT code, 2 runs (13 to 16 atoms): 321 to 778 s each on 32 vCPUs (AMD EPYC).", "PBE0 single points without and with spin–orbit coupling, in the DFT code, 2 runs (3 to 13 atoms): 3 to 84 s each on 4 vCPUs (AMD EPYC).", "CCSD(T) in a triple-zeta basis, and MP2 in a quadruple-zeta one, in the DFT code, in which at least one calculation stopped for want of memory (13 atoms): 195 s on 16 vCPUs (AMD EPYC).", "CCSD(T) in a triple-zeta basis, and MP2 in a quadruple-zeta one, in the DFT code (3 atoms): 3 s on 4 vCPUs (AMD EPYC).", "PBE0-D3(BJ) single points of the two unrelaxed fragments, in the DFT code (13 atoms): 21 s on 4 vCPUs (AMD EPYC)."]}